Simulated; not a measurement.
{"formula": "MgAu6Ge", "space_group": "I4/mmm", "property": "relaxed structure and formation energy", "method": {"name": "r²SCAN", "program": "dft", "known_error": "On alloys and other crystals with few anions or none in our tests, it missed measured formation enthalpies by 0.05 eV per atom and volumes by 1.5% on average. Its competing phases and elements may have used any of our builds. Put on one zero, their energies agreed within 0.13 meV per atom in nine of ten, but about one magnetic run in fifty ended in another state."}, "notes": ["The values with spin–orbit coupling rest on a further run, with no atom moved. All the others leave it out.", "The hull is built from a list of measured and predicted phases of these elements, in the same method. Most of those were relaxed by a learned potential and then loosely by DFT, which in a few left the potential's cell as it was.", "In our tests the cohesive energies of 22 transition metals missed by 0.4 eV per atom on average, and a compound carries its elements' errors in proportion.", "The states at the Fermi level are averaged over about 0.1 eV.", "A label such as Au1 counts that element's sites, in the structure's order.", "The formation energy is relative to hcp Mg, fcc Au and diamond Ge.", "Our list of phases has no other structure of this formula, so none was compared."], "caution": "Some of these results are doubtful; see the notes after them.", "values": {"formation_energy_eV_per_atom": -0.118, "energy_above_hull_meV_per_atom": 92, "cohesive_energy_eV_per_atom": 3.38, "band_gap_eV": 0.0, "states_at_fermi_level_per_eV_per_atom": 0.31, "unenhanced_sommerfeld_coefficient_mJ_per_K2_per_mol_of_atoms": 0.73, "density_g_per_cm3": 14.9, "volume_Å3_per_atom": 17.81, "magnetic_order": "none", "formation_energy_with_spin_orbit_eV_per_atom": -0.116, "band_gap_with_spin_orbit_eV": 0.0, "states_at_fermi_level_with_spin_orbit_per_eV_per_atom": 0.33, "dimensions_of_bonding": 3, "is_polar": false, "nearest_neighbours_Å": {"Au–Au": 2.82, "Mg–Au": 2.83, "Au–Ge": 2.86}, "neighbours": {"Mg": "10 Au (2 at 2.83 and 8 at 2.86 Å)", "Au1": "1 Mg at 2.83 Å, 8 Au (4 at 2.87 and 4 at 2.91 Å) and 1 Ge at 2.91 Å", "Au2": "6 Au (1 at 2.82, 2 at 2.87 and 3 at 2.91 Å), 2 Mg at 2.86 Å and 2 Ge at 2.86 Å", "Ge": "10 Au (8 at 2.86 and 2 at 2.91 Å)"}, "shortest_distances_of_other_pairs_Å": {"Mg–Ge": 3.52}, "lowest_mixture_of_other_formulas": [{"formula": "Mg2Au9", "space_group": "C2/m", "share_of_atoms": 0.5, "formation_energy_eV_per_atom": -0.304, "structure_is_by_analogy": true}, {"formula": "MgAu10", "space_group": "C2/m", "share_of_atoms": 0.375, "formation_energy_eV_per_atom": -0.155, "structure_is_by_analogy": true}, {"formula": "Ge", "share_of_atoms": 0.125}], "energy_above_that_mixture_meV_per_atom": 92}, "structure": {"cell": {"a": 4.983, "c": 11.474}, "sites": [["Mg", "2a", 0, 0, 0], ["Au", "4e", 0, 0, 0.2464], ["Au", "8g", 0, 0.5, 0.123], ["Ge", "2b", 0, 0, 0.5]], "relaxed_in": "r²SCAN", "before_relaxation": {"source": "a calculated one from the Alexandria database", "space_group": "Fmmm", "cell": {"a": 6.369, "b": 7.715, "c": 11.867}, "sites": [["Mg", "4a", 0, 0, 0], ["Au", "8i", 0, 0, 0.2459], ["Au", "16j", 0.25, 0.25, 0.1224], ["Ge", "4b", 0, 0, 0.5]]}}, "notes_on_the_results": {"notes": ["DFT reaches this structure both by itself and after a learned potential has taken the relaxation's first steps. No distortion of lower symmetry was looked for, except any that an order of spins or orbitals brings, so the crystal may be unstable against one.", "In a separate calculation of its elastic constants at 0 K, a strain lowered the structure's energy, so it came out mechanically unstable. These values are for it undistorted.", "The crystal's relaxation began in space group Fmmm with 8 atoms in the primitive cell, and ended within 0.03 Å of the higher symmetry of space group I4/mmm.", "No lower state came from starting with parallel spins."]}, "run_times": {"relaxation_and_ground_state": ["The learned potential PET-MAD, first guess at the structure, which DFT may not use (8 atoms): 14 s on 4 vCPUs (AMD EPYC).", "r²SCAN single point, 5 runs (8 atoms): from 11 s (243 k-points, light settings) to 17 s (243 k-points, spin-polarised, light settings) on 4 vCPUs (AMD EPYC), summing to 71 s.", "r²SCAN relaxation, 5 runs (8 atoms): from 9 s (256 k-points, 6 steps) to 12 s (600 k-points, 5 steps) on 16 vCPUs (AMD EPYC), summing to 52 s.", "r²SCAN relaxation (8 atoms, 135 k-points, 5 steps): 14 s on 4 vCPUs (AMD EPYC).", "r²SCAN single point with band energies (8 atoms, 360 k-points, bands at 251 k-points): 15 s on 16 vCPUs (AMD EPYC).", "r²SCAN single point with density of states (8 atoms, 128 k-points, 1,024-point k-mesh for the density of states): 24 s on 4 vCPUs (AMD EPYC).", "r²SCAN+SOC single point with density of states (8 atoms, 128 k-points, 1,024-point k-mesh for the density of states): 24 s on 16 vCPUs (AMD EPYC).", "Together these used 32 vCPU-minutes."]}}